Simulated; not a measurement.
{"formula": "BaCa(SeO4)2", "space_group": "R-3", "property": "band gap", "method": {"name": "HSE06, without phonons or spin–orbit coupling, but for the values that name the coupling", "program": "dft"}, "structure": {"cell": {"a": 5.222, "c": 22.931}, "sites": [["Ba", "3a", 0, 0, 0], ["Ca", "3b", 0, 0, 0.5], ["Se", "6c", 0, 0, 0.2502], ["O", "6c", 0, 0, 0.3221], ["O", "18f", 0.0164, 0.3083, 0.7716]], "relaxed_in": "r²SCAN", "starting_structure": "a calculated one from the Alexandria database"}, "values": {"band_gap_eV": 6.09, "gap_type": "direct", "valence_top_at": "Γ", "conduction_bottom_at": "Γ", "least_direct_gap_eV": 6.09, "band_gap_with_spin_orbit_eV": 6.08}, "ground_state": {"method": "r²SCAN", "program": "dft", "energy_above_hull_meV_per_atom": 36, "band_gap_eV": 4.8, "magnetic_order": "none"}, "notes_on_the_results": {"notes": ["The gap with spin–orbit coupling is HSE06's, less the 0.01 eV that the coupling takes from the gap in r²SCAN on this structure."], "on_the_method": {"known_error": "In our tests on 19 crystals other than halides to which it gave over 6 eV, HSE06 missed the measured gap, mostly an edge of absorption, by 0.65 eV on average, and was usually too narrow."}}, "run_times": {"this_property": ["HSE06 single point with band energies (12 atoms, 32 k-points, bands at 1 k-point): 18 s on 16 vCPUs (AMD EPYC).", "r²SCAN+SOC single point with band energies (12 atoms, 49 k-points, with a search for the band edges over many further k-points): 10 s on 16 vCPUs (AMD EPYC).", "Together these used 7.5 vCPU-minutes.", "Of these, the runs added for a study of the band edges with spin–orbit coupling (methods run: r²SCAN+SOC) used 2.7 vCPU-minutes.", "A calculation may also rest on runs that weren't added for it."]}}